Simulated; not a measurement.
{"formula": "C16H15N3O4", "space_group": "P-1", "property": "relaxed structure and formation energy", "method": {"name": "r²SCAN+rVV10", "program": "dft", "known_error": "On molecular and organic crystals with hydrogen in our tests, none with a Hubbard U, it put 14 formation energies 0.1 eV per atom below their measured enthalpies, and made volumes 5% too small, on average. Its competing phases and elements may have used any of our builds. Put on one zero, their energies agreed within 0.13 meV per atom in nine of ten, but about one magnetic run in fifty ended in another state."}, "notes": ["The hull is built from a list of measured and predicted phases of these elements, in the same method. Most of those were relaxed by a learned potential and then loosely by DFT, which in a few left the potential's cell as it was.", "The formation energy leaves out zero-point energy, which matters with so much hydrogen, and in our tests those of compounds rich in N–H bonds lay 0.06 to 0.19 eV per atom below their measured enthalpies.", "The cohesive energy is relative to free atoms, and not to free molecules.", "An organic compound can lie far above the hull and still keep, since its bonds change only over high barriers.", "The groups are judged by their atoms' distances, and leave out bonds to metals.", "A label such as C1 counts that element's sites, in the structure's order.", "The formation energy is relative to graphite, H₂ molecules, O₂ molecules and N₂ molecules.", "Our list of phases has no other structure of this formula, so none was compared.", "In a crystal of molecules, the gap in r²SCAN+rVV10 was typically 35 to 45% narrower than by G₀W₀ in our tests."], "values": {"formation_energy_eV_per_atom": -0.181, "energy_above_hull_meV_per_atom": 259, "cohesive_energy_eV_per_atom": 5.03, "band_gap_eV": 2.45, "gap_is_direct": false, "least_direct_gap_eV": 2.47, "density_g_per_cm3": 1.54, "volume_Å3_per_atom": 8.88, "magnetic_order": "none", "covalent_groups_of_non_metals_per_formula_unit": {"C16H15N3O4": 1}, "dimensions_of_bonding": 0, "is_polar": false, "nearest_neighbours_Å": {"H–N": 1.02, "C–H": 1.08, "C–O": 1.23, "O–N": 1.23, "C–C": 1.38}, "neighbours": {"C1, C2, C4, C6, C7, C9, C10, C12 and C16": "1 H at 1.08 Å and 2 C at 1.38 to 1.40 Å (C–C–C 119 to 121°)", "C3, C13 and C15": "2 C at 1.39 to 1.40 Å and 1 N at 1.40 to 1.45 Å", "C5 and C8": "2 H at 1.09 to 1.10 Å (107° apart) and 2 C at 1.51 to 1.52 Å (C–C–C 112 to 113°)", "C11 and C14": "1 O at 1.23 to 1.24 Å, 1 N at 1.35 to 1.36 Å and 1 C at 1.51 Å", "H1, H2, H3, H4, H5, H6, H7, H8, H9, H10, H11, H13 and H15": "1 C at 1.08 to 1.10 Å", "H12 and H14": "1 N at 1.02 Å, facing 1 O at 1.92 to 1.95 Å (N–H···O 163 to 168°)", "O1 and O3": "1 C at 1.23 to 1.24 Å", "O2 and O4": "1 N at 1.23 Å", "N1": "2 O at 1.23 Å (124° apart) and 1 C at 1.45 Å", "N2 and N3": "1 H at 1.02 Å and 2 C at 1.35 to 1.42 Å (C–N–C 126 to 128°)"}, "lowest_mixture_of_other_formulas": [{"formula": "C", "share_of_atoms": 0.408}, {"formula": "NH3·H2O", "space_group": "Pbca", "share_of_atoms": 0.368, "formation_energy_eV_per_atom": -0.675}, {"formula": "(NH4)2CO3·H2O", "space_group": "Pnma", "share_of_atoms": 0.224, "formation_energy_eV_per_atom": -0.855, "structure_is_from": "OQMD"}], "energy_above_that_mixture_meV_per_atom": 259}, "structure": {"cell": {"a": 5.629, "b": 9.854, "c": 12.57, "alpha": 79.07, "beta": 81.37, "gamma": 84.55}, "sites": [["C", "2i", 0.0379, 0.1188, 0.2143], ["C", "2i", 0.0551, 0.7869, 0.1084], ["C", "2i", 0.0752, 0.245, 0.1451], ["C", "2i", 0.0747, 0.6682, 0.1874], ["C", "2i", 0.0886, 0.2121, 0.489], ["C", "2i", 0.0987, 0.6449, 0.8567], ["C", "2i", 0.1151, 0.3651, 0.7302], ["C", "2i", 0.1403, 0.6949, 0.496], ["C", "2i", 0.1578, 0.1289, 0.8881], ["C", "2i", 0.1757, 0.8962, 0.7167], ["C", "2i", 0.2799, 0.2794, 0.4032], ["C", "2i", 0.3132, 0.66, 0.7868], ["C", "2i", 0.3279, 0.28, 0.7273], ["C", "2i", 0.3311, 0.7669, 0.412], ["C", "2i", 0.3525, 0.7863, 0.716], ["C", "2i", 0.3501, 0.1622, 0.8071], ["H", "2i", 0.0506, 0.1132, 0.4706], ["H", "2i", 0.0686, 0.5484, 0.9124], ["H", "2i", 0.0982, 0.457, 0.6683], ["H", "2i", 0.1041, 0.5981, 0.4735], ["H", "2i", 0.1678, 0.189, 0.5656], ["H", "2i", 0.1749, 0.0344, 0.2141], ["H", "2i", 0.2051, 0.8115, 0.0447], ["H", "2i", 0.1787, 0.0368, 0.9495], ["H", "2i", 0.2164, 0.6675, 0.5732], ["H", "2i", 0.2104, 0.9937, 0.6628], ["H", "2i", 0.239, 0.6012, 0.1843], ["H", "2i", 0.4089, 0.0848, 0.3828], ["H", "2i", 0.4499, 0.5754, 0.7888], ["H", "2i", 0.4438, 0.5792, 0.3723], ["H", "2i", 0.4842, 0.9027, 0.1935], ["O", "2i", 0.297, 0.4055, 0.3817], ["O", "2i", 0.336, 0.3709, 0.0114], ["O", "2i", 0.3524, 0.8927, 0.3998], ["O", "2i", 0.4486, 0.1587, 0.0767], ["N", "2i", 0.3014, 0.2597, 0.0727], ["N", "2i", 0.4368, 0.1871, 0.3563], ["N", "2i", 0.4793, 0.6809, 0.356]], "relaxed_in": "r²SCAN+rVV10", "before_relaxation": {"source": "a measured one from the Crystallography Open Database", "space_group": "P-1", "cell": {"a": 5.758, "b": 9.845, "c": 12.996, "alpha": 79.22, "beta": 79.01, "gamma": 83.78}, "sites": [["C", "2i", 0.0377, 0.1203, 0.2123], ["C", "2i", 0.0494, 0.7859, 0.1098], ["C", "2i", 0.0715, 0.2464, 0.1456], ["C", "2i", 0.0752, 0.6723, 0.1893], ["C", "2i", 0.0859, 0.2098, 0.4875], ["C", "2i", 0.103, 0.6448, 0.855], ["C", "2i", 0.1133, 0.3616, 0.7277], ["C", "2i", 0.1418, 0.6958, 0.4983], ["C", "2i", 0.1658, 0.1349, 0.887], ["C", "2i", 0.1758, 0.8965, 0.7188], ["C", "2i", 0.2794, 0.2766, 0.4037], ["C", "2i", 0.3177, 0.662, 0.7856], ["C", "2i", 0.3287, 0.2822, 0.7257], ["C", "2i", 0.3324, 0.7655, 0.414], ["C", "2i", 0.3536, 0.788, 0.7168], ["C", "2i", 0.3558, 0.169, 0.8057], ["H", "2i", 0.0508, 0.1231, 0.4673], ["H", "2i", 0.0762, 0.5596, 0.9021], ["H", "2i", 0.0946, 0.4385, 0.6729], ["H", "2i", 0.1077, 0.6092, 0.4776], ["H", "2i", 0.1434, 0.185, 0.5562], ["H", "2i", 0.1589, 0.0467, 0.2107], ["H", "2i", 0.1781, 0.8092, 0.0537], ["H", "2i", 0.1834, 0.0567, 0.9409], ["H", "2i", 0.2002, 0.671, 0.5668], ["H", "2i", 0.202, 0.9824, 0.6725], ["H", "2i", 0.2217, 0.6175, 0.1873], ["H", "2i", 0.3981, 0.0972, 0.37], ["H", "2i", 0.4392, 0.5886, 0.785], ["H", "2i", 0.4512, 0.5897, 0.3728], ["H", "2i", 0.4966, 0.8846, 0.1952], ["O", "2i", 0.2978, 0.4022, 0.385], ["O", "2i", 0.332, 0.3746, 0.0151], ["O", "2i", 0.3553, 0.8906, 0.4014], ["O", "2i", 0.4462, 0.1618, 0.0746], ["N", "2i", 0.299, 0.2625, 0.0731], ["N", "2i", 0.4344, 0.1841, 0.355], ["N", "2i", 0.478, 0.6782, 0.3572]]}}, "measured": ["Measured at 100 K: a = 5.758 Å, b = 9.845 Å, c = 12.996 Å, α = 79.22°, β = 79.01° and γ = 83.78° (Butcher et al., Acta Crystallographica E, 2007; COD 2215805). The relaxed volume is 4.7% smaller. In the measured cell, the relaxed fractional coordinates put every atom but H within 0.08 Å of its measured place, and every H within 0.22 Å. A measured place of H is often rough, above all where it was found with X-rays, which hardly see H and put it too near the atom that it is bonded to."], "notes_on_the_results": {"notes": ["DFT reaches this structure both by itself and after a learned potential has taken the relaxation's first steps. No distortion of lower symmetry was looked for, except any that an order of spins or orbitals brings, so the crystal may be unstable against one.", "The strongest bonds, judged by their lengths, form separate C₁₆H₁₅O₄N₃ groups, and the shortest contact between those is H–O at 1.92 Å. Between atoms other than H it is O–N at 2.92 Å.", "No moments survive from a start with parallel spins.", "The band gap is indirect, from a point near k = (0.24, 0.03, 0.05) to the zone-boundary point k = (0.5, 0, 0.5). The least direct gap lies at a point near k = (0.38, −0.04, 0.29). Here k is in the reciprocal axes of the conventional cell."]}, "run_times": {"relaxation_and_ground_state": ["The learned potential PET-MAD, first guess at the structure, which DFT may not use (76 atoms): 64 s on 4 vCPUs (AMD EPYC).", "r²SCAN+rVV10 single point, 2 runs (76 atoms, 16 k-points, spin-polarised): 30 to 41 s each on 16 vCPUs (Intel Xeon).", "r²SCAN+rVV10 relaxation, 5 runs (76 atoms): from 11 s (16 k-points, 2 steps) to 69 s (16 k-points, 13 steps) on 16 vCPUs, summing to 2.9 min.", "r²SCAN+rVV10 single point with band energies, 2 runs (76 atoms, 16 k-points): 13 s (bands at 37 k-points) and 32 s (bands at 82 k-points) on 16 vCPUs (AMD EPYC).", "Together these used 82 vCPU-minutes."]}}